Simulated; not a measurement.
{"formula": "YBiSe3", "space_group": "P2_1/m", "property": "phonon spectrum", "method": {"name": "harmonic phonons by finite displacements in r²SCAN+rVV10", "program": "The DFT code for the forces and phonopy 4.13 for the interpolation, with our own scripts for the force constants and sums", "known_error": "In our tests of r²SCAN on insulators without moments, the highest optical frequency at Γ, without any longitudinal shift, was typically 1.3% from the measured one (91 crystals) and the entropy at 298 K 1.2% (62), with nine in ten within about 6 and 4%, but one soft polar mode was 30% too low."}, "notes": ["The force constants are from frozen waves at 8 distinct wavevectors, on a superlattice that is at least 8 Å across.", "The LO–TO splitting is from Born charges and ε∞ found by perturbation theory with r²SCAN.", "The optical frequencies at Γ are without the shift of the longitudinal modes.", "The sums over the modes are given whether or not the crystal survives to each temperature, and leave out anharmonicity and thermal expansion.", "An instability between the calculated wavevectors could be missed, as could a weak one to a uniform strain.", "The Debye temperature is that of a Debye spectrum with the same mean frequency, and can lie far from the usual one, which rests on the sound waves.", "The dispersion's lines are in the reciprocal axes of the conventional cell, and run from Γ up to the wave that doubles the primitive cell. A point with * is interpolated, which is least sure for the lowest branches, and can make a real mode imaginary. At ζ = 0 the longitudinal modes have their shift for that direction. On a superlattice under 10 Å across, a low mode with * can be off by half or more, as one was in our test of HfVGe. Here the interpolation may well make the lowest modes too soft.", "Wavevectors q are in the reciprocal axes of the conventional cell.", "The vibrations are calculated without spin–orbit coupling, which can shift them with such heavy atoms.", "The remaining notes are on the crystal's structure and ground state.", "Without spin–orbit coupling, the gap in r²SCAN+rVV10 of a compound of Pb, Bi or Po can be far wider than the real one, as it is in PbTe and Bi₂Te₃.", "With spin–orbit coupling a gap in r²SCAN+rVV10 is usually too narrow, so it needn't be nearer the real one than the gap without."], "caution": "Some of these results are doubtful; see the notes after them.", "structure": {"cell": {"a": 7.117, "b": 4.118, "c": 10.389, "beta": 100.81}, "sites": [["Y", "2e", 0.235, 0.25, 0.4784], ["Bi", "2e", 0.3505, 0.25, 0.8555], ["Se", "2e", 0.5559, 0.25, 0.3531], ["Se", "2e", 0.748, 0.25, -0.0154], ["Se", "2e", 0.9761, 0.25, 0.6638]], "relaxed_in": "r²SCAN+rVV10", "starting_structure": "a calculated one from the Alexandria database"}, "values": {"has_imaginary_modes": false, "highest_frequency_cm-1": 237, "optical_frequencies_at_gamma_cm-1": [38, 39, 48, 58, 68, 72, 79, 90, 107, 111, 113, 114, 116, 131, 137, 138, 141, 152, 161, 163, 166, 170, 175, 176, 190, 209, 213], "highest_longitudinal_frequency_at_gamma_cm-1": 237, "frequencies_at_zone_boundary_cm-1": {"q = (0, 0, 1/2)": [20, 24, 26, 31, 46, 50, 57, 63, 74, 78, 93, 111, 111, 114, 116, 128, 137, 138, 139, 149, 156, 161, 163, 167, 171, 178, 180, 190, 206, 235], "q = (1/2, 0, 1/2)": [21, 22, 28, 42, 47, 52, 64, 67, 68, 83, 98, 98, 111, 112, 116, 126, 132, 136, 138, 139, 162, 163, 165, 168, 172, 174, 183, 186, 216, 217], "q = (1/2, 0, 0)": [23, 25, 42, 43, 46, 50, 55, 66, 81, 82, 91, 99, 112, 115, 117, 124, 137, 137, 139, 142, 156, 162, 163, 167, 174, 178, 179, 186, 215, 226], "q = (1/2, 1/2, 1/2)": [42, 42, 52, 52, 66, 66, 77, 77, 87, 87, 104, 104, 115, 115, 120, 120, 136, 136, 143, 143, 163, 163, 163, 163, 169, 169, 177, 177, 209, 209], "q = (1/2, 1/2, 0)": [42, 42, 55, 55, 66, 66, 81, 81, 82, 82, 102, 102, 115, 115, 119, 119, 139, 139, 142, 142, 159, 159, 166, 166, 170, 170, 177, 177, 208, 208], "q = (0, 1/2, 0)": [43, 43, 54, 54, 62, 62, 83, 83, 96, 96, 106, 106, 110, 110, 124, 124, 141, 141, 142, 142, 158, 158, 162, 162, 171, 171, 183, 183, 201, 201], "q = (0, 1/2, 1/2)": [44, 44, 50, 50, 68, 68, 79, 79, 95, 95, 103, 103, 113, 113, 122, 122, 141, 141, 146, 146, 158, 158, 162, 162, 171, 171, 183, 183, 200, 200]}, "dispersion_cm-1": {"(ζ, 0, 0)": {"ζ = 0": [0, 0, 0, 38, 39, 48, 59, 72, 74, 79, 90, 107, 111, 113, 116, 121, 133, 137, 138, 141, 152, 161, 163, 167, 175, 176, 190, 205, 209, 230], "ζ = 1/4*": [19, 20, 31, 40, 43, 49, 61, 64, 74, 82, 93, 108, 111, 111, 116, 126, 131, 137, 138, 140, 153, 162, 163, 166, 174, 178, 185, 196, 213, 228], "ζ = 1/2": [23, 25, 42, 43, 46, 50, 55, 66, 81, 82, 91, 99, 112, 115, 117, 124, 137, 137, 139, 142, 156, 162, 163, 167, 174, 178, 179, 186, 215, 226]}, "(0, ζ, 0)": {"ζ = 0": [0, 0, 0, 39, 44, 48, 58, 68, 72, 79, 90, 107, 113, 114, 116, 131, 132, 137, 141, 142, 152, 163, 166, 170, 175, 176, 190, 209, 213, 213], "ζ = 1/4*": [17, 34, 37, 58, 58, 69, 69, 79, 83, 95, 106, 108, 111, 116, 120, 126, 131, 137, 141, 148, 153, 157, 167, 167, 173, 178, 181, 194, 194, 211], "ζ = 1/2": [43, 43, 54, 54, 62, 62, 83, 83, 96, 96, 106, 106, 110, 110, 124, 124, 141, 141, 142, 142, 158, 158, 162, 162, 171, 171, 183, 183, 201, 201]}, "(0, 0, ζ)": {"ζ = 0": [0, 0, 0, 38, 39, 48, 59, 72, 79, 88, 90, 107, 111, 113, 116, 122, 137, 138, 141, 152, 154, 161, 163, 167, 170, 175, 183, 190, 209, 235], "ζ = 1/4*": [13, 14, 26, 34, 36, 49, 59, 73, 75, 78, 93, 111, 111, 112, 116, 125, 137, 138, 140, 151, 155, 161, 163, 167, 170, 176, 182, 190, 208, 235], "ζ = 1/2": [20, 24, 26, 31, 46, 50, 57, 63, 74, 78, 93, 111, 111, 114, 116, 128, 137, 138, 139, 149, 156, 161, 163, 167, 171, 178, 180, 190, 206, 235]}}, "density_of_states": {"bin_width_cm-1": 20, "percent_of_modes": [1, 7, 9, 10, 8, 14, 13, 9, 18, 5, 5, 0]}, "mean_frequency_cm-1": 120, "mean_frequency_by_element_cm-1": {"Y": 140, "Bi": 75, "Se": 128}, "debye_temperature_of_the_mean_frequency_K": 230, "widest_gap_cm-1": 0, "zero_point_energy_meV_per_atom": 22.3, "vibrational_free_energy_meV_per_atom": {"50 K": 21, "100 K": 14, "200 K": -12, "298 K": -51, "600 K": -212, "1000 K": -487}, "vibrational_entropy_J_per_K_mol_atoms": {"50 K": 7.1, "100 K": 17.8, "200 K": 32.7, "298 K": 42.2, "600 K": 59.3, "1000 K": 72.0}, "isochoric_heat_capacity_J_per_K_mol_atoms": {"50 K": 11.1, "100 K": 19.2, "200 K": 23.2, "298 K": 24.1, "600 K": 24.7, "1000 K": 24.9}, "isochoric_specific_heat_at_298_K_J_per_g_K": 0.226, "mean_on_site_force_constant_N_per_m": {"Y": 120, "Bi": 95, "Se": 85}, "rms_displacement_along_one_axis_at_298_K_Å": null, "rms_displacement_along_one_axis_at_0_K_Å": null, "rms_displacement_by_axis_at_298_K_Å": null}, "ground_state": {"method": "r²SCAN+rVV10", "program": "dft", "energy_above_hull_meV_per_atom": 36, "magnetic_order": "none"}, "notes_on_the_results": {"notes": ["No mode is imaginary at the wavevectors that were calculated. Between them the interpolation dips to 4i cm⁻¹ in a few modes, which is probably its own error.", "The zone's boundary is listed only where a wave doubles the cell. The softest mode there has 49% of its kinetic energy on Se, 30% on Bi and 21% on Y.", "The spectrum has no gap wider than 6 cm⁻¹.", "The displacements are unsettled and may be far off, and the sums at 50 to 200 K are less sure than the rest, since they rest on the longest waves, which the interpolation makes too soft."]}, "run_times": {"this_property": ["r²SCAN+rVV10 single point (10 atoms, 96 k-points): 18 s on 4 vCPUs (AMD EPYC).", "r²SCAN+rVV10 single point, 82 runs: from 7 s (10 atoms, 96 k-points) to 39 s (20 atoms, 48 k-points) on 16 vCPUs, summing to 31 min.", "r²SCAN DFPT permittivity and Born charges with their ground state (10 atoms, 48 k-points, further k-points of its own for the field's response): 46 s on 16 vCPUs (AMD EPYC).", "phonopy, phonon spectrum and thermal properties from given force constants (10 atoms): 2 s on 4 vCPUs (AMD EPYC).", "phonopy, phonon density of states from given force constants (10 atoms): 1 s on 4 vCPUs (AMD EPYC).", "phonopy, phonon dispersion from given force constants (10 atoms): 1 s on 4 vCPUs (AMD EPYC).", "Together these used 8.5 vCPU-hours."]}}